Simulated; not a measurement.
{"formula": "Lu2ZrO5", "space_group": "Cmcm", "property": "point defect", "of": {"defect": "O vacancy", "site": ["O", "8f", 0, 0.0481, 0.6182]}, "method": {"name": "HSE06 supercell at one k-point, with the atoms held where r²SCAN left them after a search in PBEsol, and corrected for its size", "program": "VASP 6.6.1, with our DFT code for the band gap and the permittivities, and pydefect 0.10.1 for the correction", "known_error": "Seven anion vacancies' levels were 0.5 eV from measured ones on average."}, "notes": ["The remaining notes are on the crystal's structure and ground state.", "The gap in r²SCAN is typically 20 to 30% too narrow, by our tests."], "caution": "Some of these results are doubtful; see the notes after them.", "structure": {"cell": {"a": 4.059, "b": 10.937, "c": 10.772}, "sites": [["Lu", "8f", 0, 0.1397, 0.0641], ["Zr", "4c", 0, 0.8201, 0.25], ["O", "4c", 0, 0.2556, 0.25], ["O", "8f", 0, 0.0481, 0.6182], ["O", "8f", 0, 0.2948, 0.5828]], "relaxed_in": "r²SCAN", "starting_structure": "a calculated one, made by putting other elements into a structure from the Materials Project or the Crystallography Open Database and relaxing it with the learned potential PET-OMat"}, "values": {"host_band_gap_eV": 5.8, "stable_charges": [2, 1, 0, -1], "transition_levels": [{"charges": "+2/+1", "above_valence_band_eV": 3.19, "below_conduction_band_eV": 2.61}, {"charges": "+1/0", "above_valence_band_eV": 4.14, "below_conduction_band_eV": 1.66}, {"charges": "0/-1", "above_valence_band_eV": 5.38, "below_conduction_band_eV": 0.42}]}, "ground_state": {"method": "r²SCAN", "program": "our DFT code", "energy_above_hull_meV_per_atom": 37, "magnetic_order": "none"}, "notes_on_the_results": {"notes": ["Charges from +2 to −2 were calculated, in a supercell of 80 atoms whose images lie 10.8 Å apart. There, at one mean-value k-point, away from Γ, VASP relaxed 13 defect structures with PBEsol, and then, with r²SCAN, the best at each charge that the defect held. A relaxation stops, often at its first step in the second functional, once it is predicted to gain under 4 meV more in the first or 8 meV in the second, and that gain is counted. One that runs out of steps may have up to 50 meV left. The size correction (after Kumagai and Oba) uses a static permittivity of 9.3 to 15.4 by axis. Of three sites it is on the one that is lowest at a charge of +2, by 0.53 and 0.57 eV in PBEsol. Its other charges were started only there, and on another site its levels may differ.", "VASP then ran HSE06 on five of the defect's structures and on the perfect cell, with the atoms held. Those are the states that were stable in r²SCAN or might become so, and the hybrid hasn't tested any other charge. The valence-band top is the perfect cell's highest level, moved by r²SCAN's step from its k-point to the true top, and the gap of 5.8 eV is HSE06's by our DFT code.", "As the Fermi level rises through the gap, the defect's charge goes from +2 to +1, then 0, then −1. (+2/+1) lies 3.19 eV above the valence-band top and 2.61 eV below the conduction-band bottom. (+1/0) lies 4.14 eV above the valence-band top and 1.66 eV below the conduction-band bottom. (0/−1) lies 5.38 eV above the valence-band top and 0.42 eV below the conduction-band bottom.", "Counting from the valence-band top, the study from r²SCAN's energies, in the same gap, has (+2/+1) at 3.09 eV; (+1/0) at 4.11 eV; (0/−1) at 5.23 eV.", "At a charge of +2, its nearest Zr (at first 2.02 Å away) moves about 0.3 Å outwards, and its 2 nearest Lu (at first 2.13 to 2.20 Å away) move about 0.25 Å outwards. At a charge of +1, with one unpaired electron and 70% of the atoms' spin on one Zr and two Lu, its nearest Zr (at first 2.02 Å away) moves about 0.1 Å outwards, and its 2 nearest Lu (at first 2.13 to 2.20 Å away) move about 0.1 Å outwards. At a charge of 0, its nearest Zr (at first 2.02 Å away) moves by under 0.05 Å on average, and its 2 nearest Lu (at first 2.13 to 2.20 Å away) move by under 0.05 Å on average. At a charge of −1, with one unpaired electron and 78% of the atoms' spin on one Zr, its nearest Zr (at first 2.02 Å away) moves about 0.15 Å inwards, and its 2 nearest Lu (at first 2.13 to 2.20 Å away) move about 0.05 Å inwards.", "HSE06 often makes so wide a gap too narrow, by a few tenths of an eV or, in the widest, by over 2 eV, so levels may lie further from one edge or both than is given, and one just inside the true gap may be missed."]}, "run_times": {"this_property": ["Our DFT code, r²SCAN single point (16 atoms, 48 k-points): 6 s on 4 vCPUs (AMD EPYC 9R45).", "Our DFT code, HSE06 single point with band energies (16 atoms, 24 k-points, bands at 3 k-points): 78 s on 16 vCPUs (AMD EPYC).", "Our DFT code, r²SCAN single point with band energies (16 atoms, 96 k-points, bands at 4 k-points): 17 s on 4 vCPUs (AMD EPYC).", "Our DFT code, r²SCAN DFPT Γ-point phonons, permittivity and Born charges with their ground state (16 atoms, 48 k-points, further k-points of its own for the field's response): 3.4 min on 4 vCPUs (Intel Xeon Platinum 8488C).", "pydefect, finite-size charge corrections, 19 runs: 2 to 3 s each on 4 vCPUs (AMD EPYC), summing to 53 s.", "Its runs, timed or not, include those on the perfect crystal, and the semilocal search for the defect's structures."]}}